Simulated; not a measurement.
{"formula": "Mg3CdTe4", "space_group": "P-43m", "property": "a dopant's or impurity's charge states, levels and formation energy", "of": {"defect": "C on Te's site"}, "series": ["Guests on Te's site in Mg3CdTe4 (P-43m)", "C on Te's site in different crystals"], "results": {"r²SCAN+rVV10": {"method": {"name": "r²SCAN+rVV10 supercell at one k-point, searched from several starting structures in PBEsol, corrected for its size, and set against HSE06's band edges", "program": "VASP 6.6.1 for the supercells and the alignment of the band edges, and our DFT code for the host's permittivities, gap in HSE06 and competing phases, with our own scripts for the search, the relaxations and the size correction", "known_error": "As it's run here, against 16 measured levels of s and p elements on a site (12 in Si or Ge), this method was 0.09 eV off on average, or 7% of the gap (34% at worst), where guessing mid-gap is 31% off. That passed our mark. It gave no value for 2 more. The tests of the method as it's run here weren't blind: the calculation, and our rules for which values count, were refined after results on those cases had been seen, though nothing was fitted to them. Formation energies were checked only for 8 interstitial 3d metals in Si, and were 0.43 eV (16%) from measured ones on average, and mostly too low.", "formation_energies": "They are VASP's, and aren't shifted to our DFT code's, since no repeat in that code gave one. Only one of the host's elements is set by our DFT code's formation energy of the host. VASP's PAW files here are lighter, and on 247 binary compounds such files' formation energies differed from our DFT code's by 2% on average, but by up to 0.6 eV an ion in oxides."}, "values": {"stable_charges": null, "transition_levels": null, "formation_energy_with_fermi_level_at_valence_band_top_eV": null, "formation_energy_with_fermi_level_in_mid_gap_eV": null}}, "HSE06": {"method": {"name": "HSE06 supercell at one k-point, with the atoms relaxed from where r²SCAN+rVV10 left them after a search in PBEsol, and also from where the other hybrid did, and corrected for its size", "program": "Our DFT code, after the semilocal runs in VASP 6.6.1, with our own scripts for the search, the relaxations and the size correction", "known_error": "As it's run here, against 18 measured levels of s and p elements on a site (13 in Si or Ge), this method was 0.08 eV off on average, or 9% of the gap (36% at worst), and mostly too high, where guessing mid-gap is 32% off. That passed our mark. The tests of the method as it's run here weren't blind: the calculation, and our rules for which values count, were refined after results on those cases had been seen, though nothing was fitted to them."}, "values": {"stable_charges": null, "transition_levels": null}}, "DD-RSH-CAM": {"method": {"name": "DD-RSH-CAM supercell at one k-point, with the atoms relaxed from where r²SCAN+rVV10 left them after a search in PBEsol, and also from where the other hybrid did, and corrected for its size", "program": "Our DFT code, after the semilocal runs in VASP 6.6.1, with our own scripts for the search, the relaxations and the size correction", "known_error": "As it's run here, against 16 measured levels of s and p elements on a site (13 in Si or Ge), this method was 0.10 eV off on average, or 10% of the gap (42% at worst), and mostly too high, where guessing mid-gap is 31% off. That passed our mark. It gave no value for 2 more. The tests of the method as it's run here weren't blind: the calculation, and our rules for which values count, were refined after results on those cases had been seen, though nothing was fitted to them."}, "values": {"stable_charges": null, "transition_levels": null}}}, "explaining_quantities": {"about": "These are for the first supercell, and the charges that came out stable, except those whose energy is only an estimate. Each functional relaxes from the last one's structure, and stops once it's predicted to gain under 8 meV more (16 in r²SCAN, after its first step), so distances may be a few hundredths of an Å off its own minimum, or still the last one's. One k-point can split bonds that should be equal, by as much as 6% for a soft centre in a narrow gap, and so a splitting of that size doesn't show a real distortion. A guest's move off its site may be false too. Orbitals are Kohn–Sham ones at the supercell's one k-point, which misses the band edges, and count from that functional's own valence-band top with no correction for the cell's charge, so they aren't transition levels. The nearest atoms needn't all be bonded.", "host_band_edges_on_r²SCAN+rVV10's_structure_with_the_mean_potentials_aligned": {"r²SCAN+rVV10": {"valence_band_top_eV": 0.0, "conduction_band_bottom_eV": 2.4}, "HSE06": {"valence_band_top_eV": -0.29, "conduction_band_bottom_eV": 2.46}}, "r²SCAN+rVV10": {"moments_and_shares": "within VASP's atomic spheres", "nearest_atoms_of_the_replaced_atom_Å": {"Mg": [2.78, 2.78, 2.79], "Cd": [2.83]}, "by_charge": {"+2": {"is_settled": false, "nearest_atoms_Å": {"Te": [2.07], "Mg": [2.24, 2.28, 2.29]}, "guest_off_its_site_Å": 1.2, "largest_move_of_a_host_atom_Å": 1.41, "the_cell's_moment_μB": 2, "moment_on_the_guest_μB": 0.48, "highest_filled_orbital": {"eV": -0.18, "percent_on_the_guest": 5}, "lowest_empty_orbital": {"eV": 0.7, "percent_on_the_guest": 37}}, "+1": {"is_settled": false, "nearest_atoms_Å": {"Te": [2.18], "Mg": [2.2, 2.2, 2.21]}, "guest_off_its_site_Å": 1.33, "largest_move_of_a_host_atom_Å": 1.2, "the_cell's_moment_μB": 1, "moment_on_the_guest_μB": 0.3, "highest_filled_orbital": {"eV": 0.33, "percent_on_the_guest": 38}, "lowest_empty_orbital": {"eV": 1.15, "percent_on_the_guest": 45}}, "0": {"is_settled": false, "nearest_atoms_Å": {"Mg": [2.29, 2.32, 2.35], "Cd": [2.3]}, "guest_off_its_site_Å": 0.06, "largest_move_of_a_host_atom_Å": 0.59, "the_cell's_moment_μB": 2, "moment_on_the_guest_μB": 0.71, "highest_filled_orbital": {"eV": -0.17, "percent_on_the_guest": 1}, "lowest_empty_orbital": {"eV": 0.7, "percent_on_the_guest": 47}}, "-1": {"is_settled": false, "no_atom_moved_in_this_functional": true, "nearest_atoms_Å": {"Mg": [2.16, 2.18, 2.18], "Cd": [2.21]}, "guest_off_its_site_Å": 0.05, "largest_move_of_a_host_atom_Å": 0.68, "the_cell's_moment_μB": 1, "moment_on_the_guest_μB": 0.36, "highest_filled_orbital": {"eV": 0.14, "percent_on_the_guest": 40}, "lowest_empty_orbital": {"eV": 1.34, "percent_on_the_guest": 50}}, "-2": {"is_settled": false, "no_atom_moved_in_this_functional": true, "nearest_atoms_Å": {"Mg": [2.09, 2.09, 2.09], "Cd": [2.16]}, "guest_off_its_site_Å": 0.14, "largest_move_of_a_host_atom_Å": 0.81, "the_cell's_moment_μB": 0, "highest_filled_orbital": {"eV": 0.81, "percent_on_the_guest": 51}, "lowest_empty_orbital": {"eV": 3.24, "percent_on_the_guest": 1}}}}, "HSE06": {"moments_and_shares": "Hirshfeld's and Voronoi's, in our DFT code", "nearest_atoms_of_the_replaced_atom_Å": {"Mg": [2.78, 2.78, 2.79], "Cd": [2.83]}, "by_charge": {"+3": {"is_settled": false, "nearest_atoms_Å": {"Te": [2.16, 2.16, 3.41], "Mg": [2.22]}, "guest_off_its_site_Å": 2.09, "largest_move_of_a_host_atom_Å": 1.04, "the_cell's_moment_μB": 1, "moment_on_the_guest_μB": 0.68, "highest_filled_orbital": {"eV": 0.1, "percent_on_the_guest": 40}, "lowest_empty_orbital": {"eV": 2.52, "percent_on_the_guest": 44}}, "+2": {"is_settled": false, "nearest_atoms_Å": {"Te": [2.05], "Mg": [2.26, 2.29, 2.3]}, "guest_off_its_site_Å": 1.21, "largest_move_of_a_host_atom_Å": 1.44, "the_cell's_moment_μB": 2, "moment_on_the_guest_μB": 0.79, "highest_filled_orbital": {"eV": -0.2, "percent_on_the_guest": 6}, "lowest_empty_orbital": {"eV": 1.19, "percent_on_the_guest": 35}}, "+1": {"is_settled": false, "nearest_atoms_Å": {"Te": [2.17], "Mg": [2.2, 2.2, 2.22]}, "guest_off_its_site_Å": 1.32, "largest_move_of_a_host_atom_Å": 1.25, "the_cell's_moment_μB": 1, "moment_on_the_guest_μB": 0.5, "highest_filled_orbital": {"eV": 0.24, "percent_on_the_guest": 32}, "lowest_empty_orbital": {"eV": 1.65, "percent_on_the_guest": 39}}, "-1": {"is_settled": false, "nearest_atoms_Å": {"Mg": [2.17, 2.18, 2.19], "Cd": [2.22]}, "guest_off_its_site_Å": 0.05, "largest_move_of_a_host_atom_Å": 0.67, "the_cell's_moment_μB": 1, "moment_on_the_guest_μB": 0.65, "highest_filled_orbital": {"eV": 0.05, "percent_on_the_guest": 34}, "lowest_empty_orbital": {"eV": 1.85, "percent_on_the_guest": 50}}, "-2": {"is_settled": false, "nearest_atoms_Å": {"Mg": [2.09, 2.08, 2.09], "Cd": [2.16]}, "guest_off_its_site_Å": 0.14, "largest_move_of_a_host_atom_Å": 0.81, "the_cell's_moment_μB": 0, "highest_filled_orbital": {"eV": 0.64, "percent_on_the_guest": 47}, "lowest_empty_orbital": {"eV": 3.69, "percent_on_the_guest": 1}}}}, "DD-RSH-CAM": {"moments_and_shares": "Hirshfeld's and Voronoi's, in our DFT code", "nearest_atoms_of_the_replaced_atom_Å": {"Mg": [2.78, 2.78, 2.78], "Cd": [2.84]}, "by_charge": {"+3": {"is_settled": false, "nearest_atoms_Å": {"Te": [2.16, 2.16, 3.4], "Mg": [2.22]}, "guest_off_its_site_Å": 2.08, "largest_move_of_a_host_atom_Å": 1.04, "the_cell's_moment_μB": 1, "moment_on_the_guest_μB": 0.7, "highest_filled_orbital": {"eV": -0.03, "percent_on_the_guest": 32}, "lowest_empty_orbital": {"eV": 3.1}}, "+2": {"is_settled": false, "nearest_atoms_Å": {"Te": [2.05], "Mg": [2.39, 2.4, 2.41]}, "guest_off_its_site_Å": 1.37, "largest_move_of_a_host_atom_Å": 1.27, "the_cell's_moment_μB": 2, "moment_on_the_guest_μB": 1.06, "highest_filled_orbital": {"eV": -0.26, "percent_on_the_guest": 4}, "lowest_empty_orbital": {"eV": 1.95, "percent_on_the_guest": 41}}, "+1": {"is_settled": false, "nearest_atoms_Å": {"Te": [2.16], "Mg": [2.2, 2.2, 2.23]}, "guest_off_its_site_Å": 1.32, "largest_move_of_a_host_atom_Å": 1.25, "the_cell's_moment_μB": 1, "moment_on_the_guest_μB": 0.54, "highest_filled_orbital": {"eV": 0.23, "percent_on_the_guest": 30}, "lowest_empty_orbital": {"eV": 2.31, "percent_on_the_guest": 38}}, "0": {"is_settled": false, "nearest_atoms_Å": {"Mg": [2.3, 2.33, 2.36], "Cd": [2.32]}, "guest_off_its_site_Å": 0.05, "largest_move_of_a_host_atom_Å": 0.57, "the_cell's_moment_μB": 2, "moment_on_the_guest_μB": 1.35, "highest_filled_orbital": {"eV": -0.2, "percent_on_the_guest": 1}, "lowest_empty_orbital": {"eV": 1.93, "percent_on_the_guest": 48}}, "-1": {"is_settled": false, "nearest_atoms_Å": {"Mg": [2.17, 2.18, 2.19], "Cd": [2.23]}, "guest_off_its_site_Å": 0.05, "largest_move_of_a_host_atom_Å": 0.67, "the_cell's_moment_μB": 1, "moment_on_the_guest_μB": 0.67, "highest_filled_orbital": {"eV": 0.06, "percent_on_the_guest": 35}, "lowest_empty_orbital": {"eV": 2.59, "percent_on_the_guest": 47}}, "-2": {"is_settled": false, "nearest_atoms_Å": {"Mg": [2.08, 2.08, 2.08], "Cd": [2.17]}, "guest_off_its_site_Å": 0.14, "largest_move_of_a_host_atom_Å": 0.81, "the_cell's_moment_μB": 0, "highest_filled_orbital": {"eV": 0.65, "percent_on_the_guest": 47}, "lowest_empty_orbital": {"eV": 4.32, "percent_on_the_guest": 2}}}}}, "structure": {"host": {"relaxed_in": "r²SCAN+rVV10", "relaxed_by": "our DFT code", "cell": {"a": 6.458}, "sites": [["Mg", "3c", 0, 0.5, 0.5], ["Cd", "1a", 0, 0, 0], ["Te", "4e", 0.2529, 0.2529, 0.2529]], "starting_structure": "an ordered model of a disordered alloy, made by putting other elements into a structure from the Materials Project or the Crystallography Open Database and relaxing it with the learned potential PET-OMat"}, "defect_in_r²SCAN+rVV10": {"supercell_vectors_Å": [[6.458, -6.458, 6.458], [6.458, -6.458, -6.458], [6.458, 12.917, 0.0]], "the_16_nearest_atoms_from_the_guest_by_charge_Å": {"+2, not settled": [["Te", 0.15, 1.45, 1.47], ["Mg", -2.2, 0.32, 0.3], ["Mg", 1.04, 0.69, -1.91], ["Mg", 1.0, -1.92, 0.74], ["Te", 3.08, 2.32, -0.89], ["Te", 3.06, -0.9, 2.36], ["Te", -3.65, -0.78, 2.35], ["Mg", 1.5, 0.48, 4.14], ["Mg", 1.57, 4.11, 0.52], ["Te", -3.69, 2.38, -0.78], ["Te", -0.29, 2.19, -3.9], ["Te", -0.37, -3.86, 2.26], ["Cd", -2.47, -2.82, -2.87], ["Te", 2.61, -0.74, -3.93], ["Te", 2.63, -3.94, -0.68], ["Mg", 4.66, 0.8, 0.82]], "+1, not settled": [["Te", 0.01, 1.54, 1.54], ["Mg", 0.81, -1.89, 0.76], ["Mg", 0.83, 0.73, -1.9], ["Mg", -2.17, 0.34, 0.3], ["Te", 2.95, -0.96, 2.33], ["Te", 2.96, 2.31, -0.97], ["Mg", 1.25, 0.52, 3.91], ["Mg", 1.29, 3.91, 0.54], ["Te", -3.74, -0.83, 2.26], ["Te", -3.77, 2.3, -0.85], ["Te", -0.4, 2.16, -4.01], ["Te", -0.49, -3.97, 2.22], ["Mg", 4.49, 0.74, 0.75], ["Te", 2.49, -3.97, -0.72], ["Te", 2.48, -0.76, -3.98], ["Cd", -2.54, -2.87, -2.94]], "0, not settled": [["Mg", 1.45, 1.28, -1.23], ["Cd", -1.56, -1.19, -1.19], ["Mg", 1.46, -1.25, 1.3], ["Mg", -1.51, 1.28, 1.27], ["Te", -0.04, 3.03, 3.05], ["Te", 0.03, 3.04, -3.04], ["Te", 0.01, -3.04, 3.04], ["Te", -0.11, -3.06, -3.04], ["Te", 3.12, 0.01, -3.13], ["Te", 3.14, 3.15, 0.06], ["Te", 3.15, 0.02, 3.17], ["Te", 3.14, -3.18, 0.05], ["Te", -3.25, 0.06, 3.15], ["Te", -3.26, -3.15, 0.04], ["Te", -3.26, 3.16, 0.05], ["Te", -3.28, 0.05, -3.15]], "-1, not settled": [["Mg", -1.33, 1.3, 1.1], ["Mg", 1.35, 1.23, -1.19], ["Mg", 1.36, -1.35, 1.04], ["Cd", -1.3, -1.37, -1.15], ["Te", -0.02, 3.04, 3.03], ["Te", 3.11, -0.1, 3.02], ["Te", 0.06, 3.0, -3.14], ["Te", 0.08, -3.17, 2.98], ["Te", -3.15, 0.03, 3.01], ["Te", 3.09, -0.03, -3.16], ["Te", 3.17, 3.09, -0.02], ["Te", -3.15, -0.1, -3.16], ["Te", -0.06, -3.22, -3.16], ["Te", -3.25, 3.12, -0.01], ["Te", 3.17, -3.31, -0.01], ["Te", -3.22, -3.27, -0.05]], "-2, not settled": [["Mg", 1.14, -1.32, 1.14], ["Mg", -1.33, 1.15, 1.13], ["Mg", 1.13, 1.13, -1.34], ["Cd", -1.24, -1.27, -1.25], ["Te", 3.03, 3.03, -0.13], ["Te", -0.13, 3.03, 3.03], ["Te", 3.03, -0.13, 3.03], ["Te", -0.02, -3.26, 3.01], ["Te", -0.05, 3.01, -3.28], ["Te", -3.27, -0.02, 3.02], ["Te", 3.01, -0.04, -3.28], ["Te", 3.01, -3.28, -0.03], ["Te", -3.28, 3.03, -0.03], ["Te", -3.25, -0.14, -3.26], ["Te", -0.14, -3.25, -3.26], ["Te", -3.26, -3.25, -0.15]]}}}, "notes": {"on all the methods": ["Charges from +4 to −2 were calculated, in a supercell of 48 atoms whose images lie 11.2 Å apart. There, at one mean-value k-point, away from Γ, VASP relaxed 37 defect structures with PBEsol, and then, with r²SCAN+rVV10, the best at each charge that the defect held. A relaxation stops, often at its first step in the second functional, once it is predicted to gain under 4 meV more in the first or 8 meV in the second (16 after its first step), and that gain is counted. One that runs out of steps may have up to 50 meV left. The size correction (after Kumagai and Oba) uses a static permittivity of 7.9.", "Only the nearest neighbours are listed, so longer bonds may be left out.", "Every value leaves out spin–orbit coupling, which in r²SCAN+rVV10 narrows the host's gap by 0.26 eV (11%).", "The host was relaxed with its symmetry kept. On a coarser k-mesh that both codes took, VASP's gap with the supercell's PAW files differs from our DFT code's in HSE06 by −0.081 eV (−3.0%), and in DD-RSH-CAM by −0.085 eV (−2.5%). The conduction-band bottom is set by our DFT code's gap, so depths below it from VASP's cells would change by as much against VASP's own.", "DD-RSH-CAM's share of exact exchange comes from the electronic permittivity in r²SCAN, and wasn't made self-consistent. Fitted to the screening in the random-phase approximation on r²SCAN's bands, its inverse range is 1.11 Å⁻¹.", "The search can miss a lower structure. In the quickest 59 settled defects of a random sample, twelve further random starting structures at each charge that they held lowered the least energy at some Fermi level by over 0.1 eV in 8, in r²SCAN's first supercell, and by up to 1.3 eV (26% of that gap). This record's search had no such random structures.", "To scale any error here, 0.1 eV is 3.6% of this crystal's gap in HSE06. The tests and other runs of ours that the methods' notes cite mostly used earlier builds of the programs."], "on r²SCAN+rVV10": ["The band edges are HSE06's, by our DFT code, 2.8 eV apart, with the top placed by VASP. Aligned by the mean electrostatic potential, HSE06's valence-band top lies 0.29 eV below r²SCAN+rVV10's, and its conduction-band bottom 0.06 eV above r²SCAN+rVV10's, whose gap is 2.40 eV with the supercell's settings. Unless it is said below, a deep level stays put while those edges move, so its depth changes by that edge's shift.", "The defect's levels aren't settled, since at a charge of +4 and +3 a rearrangement reached the far half of the cell. Started from the same rearrangement, the perfect supercell gains nothing that matters in PBEsol, so the rearrangement is the defect's own, and reaches too far for this cell.", "The study goes on without counting those runs of the defect, so none of the numbers below is settled. As the Fermi level rises through the gap, the defect's charge goes from +2 to +1, then 0, then −1, then −2. (+2/+1) lies 0.31 eV above the valence-band top and 2.45 eV below the conduction-band bottom. (+1/0) lies 0.44 eV above the valence-band top and 2.32 eV below the conduction-band bottom. (0/−1) lies 0.75 eV above the valence-band top and 2.01 eV below the conduction-band bottom. (−1/−2) lies 1.78 eV above the valence-band top and 0.98 eV below the conduction-band bottom.", "At a charge of −2, it has 3 Mg at 2.09 Å and 1 Cd at 2.16 Å, where Te had 3 Mg at 2.79 Å and 1 Cd at 2.83 Å, and one Cd atom has moved 0.8 Å towards the defect's site. At a charge of −1, with one unpaired electron and 73% of the atoms' spin on one C, it has 3 Mg at 2.18 Å and 1 Cd at 2.21 Å, where Te had 3 Mg at 2.79 Å and 1 Cd at 2.83 Å. At a charge of 0, with two unpaired electrons and 71% of the atoms' spin on one C, it has 3 Mg at 2.29 to 2.35 Å and 1 Cd at 2.30 Å, where Te had 3 Mg at 2.79 Å and 1 Cd at 2.83 Å. At a charge of +1, with one unpaired electron and 63% of the atoms' spin on one C, it has 1 Te at 2.18 Å and 3 Mg at 2.20 Å, where Te had 3 Mg at 2.79 Å and 1 Cd at 2.83 Å (of which 1 Cd is now 4.83 Å away), and lies 1.3 Å off the site, and one Te atom has moved 1.2 Å towards the defect's site. At a charge of +2, with two unpaired electrons and 79% of the atoms' spin on one C and one Te, it has 1 Te at 2.07 Å and 3 Mg at 2.24 to 2.29 Å, where Te had 3 Mg at 2.79 Å and 1 Cd at 2.83 Å (of which 1 Cd is now 4.72 Å away), and lies 1.2 Å off the site, and one Te atom has moved 1.4 Å towards the defect's site.", "Formation energy, not settled: 4.59 eV with the Fermi level in mid-gap (4.48 eV at the valence-band top and 2.24 eV at the conduction-band bottom), under the conditions of growth that favour the defect most, with chemical potentials, counted from the elements at 0 K, of 0.00 eV for C and −1.03 eV for Te, in equilibrium with elemental C, elemental Cd and solid CdTe from the Materials Project. These energies put the crystal 1 meV per atom above its competing phases of other formulas, which is within the functional's error, so it is taken as level with them, which narrows the chemical potentials' range or fixes them.", "At a charge of −2 the defect can capture a hole from the valence-band top, which frees 1.78 eV. Its luminescence isn't settled, since its levels aren't, so these numbers are only for information. The atoms then move, by 4.5 amu^½ Å in mass-weighted distance, and give 0.42 eV to phonons, so the emission peaks at 1.36 eV. Of that relaxation, 0.09 eV is the correction for the cell's size, mostly for the ions' polarisation beyond it. The motion and its forces are only those within the cell. By the forces that set off that motion, the phonons' mean energy is 31 meV, and so the Huang–Rhys factor is 14. That makes the band 0.27 eV wide at half its height in the cold, and 0.37 eV at 300 K. The two states' parabolas cross 1.1 eV up, which is the classical barrier to capture without light. Any error in HSE06's gap passes into these energies.", "At a charge of +4 and +3 at least one starting structure didn't settle, or moved atoms too far out for this cell, and is left out.", "These further numbers aren't settled. States at a charge of +4 and +3 aren't counted, since a rearrangement reached the far half of the cell. If they are counted, then by r²SCAN+rVV10's own states, at +4, +3, +2, +1, 0, −1 and −2, (+3/+2) lies 0.16 eV above the valence-band top, and the uncounted state at a charge of +4 misses being stable by 0.29 eV.", "The chemical potentials rest on energies at 0 K in r²SCAN+rVV10, by our DFT code, of the elements, the host and any competing phases, each relaxed within its symmetry and searched for lower magnetic states in small cells. Those phases were picked from lists of known and predicted crystals by earlier calculations and learned potentials' estimates, so one may have been missed. Unmeasured cells that seem to be only the host with a little of the guest weren't counted."], "on HSE06": ["The defect's levels aren't settled, since at a charge of +4 and +3 a rearrangement reached the far half of the cell. Started from the same rearrangement, the perfect supercell gains nothing that matters in PBEsol, so the rearrangement is the defect's own, and reaches too far for this cell. The study goes on without counting those runs of the defect, so none of the numbers below is settled.", "Our DFT code then relaxed the perfect cell and eleven of the defect's structures in HSE06, on the same lattice but without dispersion forces. The perfect cell's atoms hardly moved. The valence-band top and the gap of 2.75 eV are HSE06's by our DFT code for the crystal's own cell, whose atoms were relaxed likewise, but on a k-mesh and with its symmetry kept. That hardly changed the gap.", "At each structure's end our DFT code searched for a lower electronic state, with the net spin free. The atoms were held in that search, so it can miss a state that is lower only once they have moved. For the states that count it found none more than 0.03 eV lower.", "At a charge of +2 the defect was also relaxed from the structure and spin that it has in DD-RSH-CAM, which gave no clearly lower state that it holds tightly.", "As the Fermi level rises through the gap, the defect's charge goes from +3 to +2, then +1, then −1, then −2. (+3/+2) lies 0.17 eV above the valence-band top and 2.58 eV below the conduction-band bottom. (+2/+1) lies 0.23 eV above the valence-band top and 2.52 eV below the conduction-band bottom. (+1/−1) lies 0.73 eV above the valence-band top and 2.03 eV below the conduction-band bottom. It takes more than one electron at once, but there the charge 0 lies 0.00 eV higher, so near that a negative U isn't shown. (−1/−2) lies 1.69 eV above the valence-band top and 1.06 eV below the conduction-band bottom.", "Counting from the valence-band top, the study from r²SCAN+rVV10's energies, in the same gap, has (+2/+1) at 0.31 eV; (+1/0) at 0.44 eV; (0/−1) at 0.75 eV; (−1/−2) at 1.78 eV.", "At a charge of −2, it has 3 Mg at 2.09 Å and 1 Cd at 2.16 Å, where Te had 3 Mg at 2.79 Å and 1 Cd at 2.83 Å, and one Cd atom has moved 0.8 Å towards the defect's site. At a charge of −1, with one unpaired electron and 65% of the atoms' spin on one C, it has 3 Mg at 2.18 Å and 1 Cd at 2.22 Å, where Te had 3 Mg at 2.79 Å and 1 Cd at 2.83 Å. At a charge of +1, with one unpaired electron and 71% of the atoms' spin on one C and one Te, it has 1 Te at 2.17 Å and 3 Mg at 2.20 to 2.22 Å, where Te had 3 Mg at 2.79 Å and 1 Cd at 2.83 Å (of which 1 Cd is now 4.84 Å away), and lies 1.3 Å off the site, and one Te atom has moved 1.3 Å towards the defect's site. At a charge of +2, with two unpaired electrons and 71% of the atoms' spin on one C and one Te, it has 1 Te at 2.05 Å and 3 Mg at 2.26 to 2.30 Å, where Te had 3 Mg at 2.79 Å and 1 Cd at 2.83 Å (of which 1 Cd is now 4.75 Å away), and lies 1.2 Å off the site, and one Te atom has moved 1.4 Å towards the defect's site. At a charge of +3, with one unpaired electron and 67% of the atoms' spin on one C, it has 2 Te at 2.16 Å and 1 Mg at 2.22 Å, where Te had 3 Mg at 2.79 Å and 1 Cd at 2.83 Å (of which 2 Mg are now 3.44 to 3.70 Å away and 1 Cd is now 5.62 Å away), and lies 2.1 Å off the site, and 2 Te atoms have moved 0.9 to 1.0 Å towards the defect's site.", "The defect's own relaxation in HSE06 gained 0.01 eV at +4, 0.01 eV at +3, 0.03 eV at +2, 0.02 eV at +1, 0.01 eV at 0, 0.01 eV at −1 and 0.01 eV at −2.", "At a charge of −2 the defect can capture a hole from the valence-band top, which frees 1.69 eV. Its luminescence isn't settled, since its levels aren't, so these numbers are only for information. The atoms then move, by 4.8 amu^½ Å in mass-weighted distance, and give 0.46 eV to phonons, so the emission peaks at 1.23 eV. Of that relaxation, 0.09 eV is the correction for the cell's size, mostly for the ions' polarisation beyond it. The motion and its forces are only those within the cell. By the forces that set off that motion, the phonons' mean energy is 32 meV, and so the Huang–Rhys factor is 14. That makes the band 0.29 eV wide at half its height in the cold, and 0.39 eV at 300 K. The two states' parabolas cross 0.82 eV up, which is the classical barrier to capture without light. Any error in HSE06's gap passes into these energies.", "At a charge of +4 and +3 at least one starting structure didn't settle, or moved atoms too far out for this cell, and is left out. That near the valence-band top, and at so high a charge, (+3/+2) and (+2/+1) may not lie in the gap at all, given the error of the correction for the cell's size.", "These further numbers aren't settled. States at a charge of +4 and +3 aren't counted, since a rearrangement reached the far half of the cell before the hybrid's own relaxation. If they are counted, then by HSE06's own states, at +4, +3, +2, +1, 0, −1 and −2, (+3/+1) lies 0.24 eV above the valence-band top, and the uncounted state at a charge of +4 misses being stable by 0.30 eV.", "At a charge of +3 it has moved so far that it is really an interstitial beside a vacancy."], "on DD-RSH-CAM": ["The defect's levels aren't settled, since at a charge of +4 and +3 a rearrangement reached the far half of the cell. Started from the same rearrangement, the perfect supercell gains nothing that matters in PBEsol, so the rearrangement is the defect's own, and reaches too far for this cell. The study goes on without counting those runs of the defect, so none of the numbers below is settled.", "Our DFT code then relaxed the perfect cell and eleven of the defect's structures in DD-RSH-CAM, on the same lattice but without dispersion forces. The perfect cell's atoms moved by up to 0.01 Å, which gained 0.00 eV, and the defect's structures were given the same moves beforehand. The valence-band top and the gap of 3.36 eV are DD-RSH-CAM's by our DFT code for the crystal's own cell, whose atoms were relaxed likewise, but on a k-mesh and with its symmetry kept. That narrowed the gap by 0.01 eV. DD-RSH-CAM's share of exact exchange falls from 100% at short range to 18% at long range, which is the inverse of the crystal's electronic permittivity, and is half way between at 0.4 Å.", "At each structure's end our DFT code searched for a lower electronic state, with the net spin free. The atoms were held in that search, so it can miss a state that is lower only once they have moved. For the states that count it found none more than 0.03 eV lower.", "At a charge of +2 the defect was also relaxed from the structure and spin that it has in HSE06, which gave no clearly lower state that it holds tightly.", "As the Fermi level rises through the gap, the defect's charge goes from +3 to +2, then +1, then 0, then −1, then −2. (+3/+2) lies 0.51 eV above the valence-band top and 2.85 eV below the conduction-band bottom. (+2/+1) lies 0.55 eV above the valence-band top and 2.80 eV below the conduction-band bottom. (+1/0) lies 0.91 eV above the valence-band top and 2.44 eV below the conduction-band bottom. (0/−1) lies 1.14 eV above the valence-band top and 2.22 eV below the conduction-band bottom. (−1/−2) lies 2.12 eV above the valence-band top and 1.24 eV below the conduction-band bottom.", "Counting from the valence-band top, the study from r²SCAN+rVV10's energies, in HSE06's gap of 2.8 eV, has (+2/+1) at 0.31 eV; (+1/0) at 0.44 eV; (0/−1) at 0.75 eV; (−1/−2) at 1.78 eV. That puts (+2/+1) 2.45 eV, (+1/0) 2.32 eV, (0/−1) 2.01 eV and (−1/−2) 0.98 eV below HSE06's conduction-band bottom.", "At a charge of −2, it has 3 Mg at 2.08 Å and 1 Cd at 2.17 Å, where Te had 3 Mg at 2.78 Å and 1 Cd at 2.83 Å, and one Cd atom has moved 0.8 Å towards the defect's site. At a charge of −1, with one unpaired electron and 66% of the atoms' spin on one C, it has 3 Mg at 2.18 Å and 1 Cd at 2.23 Å, where Te had 3 Mg at 2.78 Å and 1 Cd at 2.83 Å. At a charge of 0, with two unpaired electrons and 68% of the atoms' spin on one C, it has 3 Mg at 2.30 to 2.36 Å and 1 Cd at 2.32 Å, where Te had 3 Mg at 2.78 Å and 1 Cd at 2.83 Å. At a charge of +1, with one unpaired electron and 54% of the atoms' spin on one C, it has 1 Te at 2.16 Å and 3 Mg at 2.20 to 2.23 Å, where Te had 3 Mg at 2.78 Å and 1 Cd at 2.83 Å (of which 1 Cd is now 4.85 Å away), and lies 1.3 Å off the site, and one Te atom has moved 1.3 Å towards the defect's site. At a charge of +2, with two unpaired electrons and 53% of the atoms' spin on one C, it has 1 Te at 2.05 Å and 3 Mg at 2.40 Å, where Te had 3 Mg at 2.78 Å and 1 Cd at 2.83 Å (of which 1 Cd is now 4.93 Å away), and lies 1.4 Å off the site, and one Te atom has moved 1.3 Å towards the defect's site.", "The defect's own relaxation in DD-RSH-CAM gained 0.02 eV at +4, 0.02 eV at +3, 0.08 eV at +2, 0.02 eV at +1, 0.02 eV at 0, 0.01 eV at −1 and 0.01 eV at −2.", "At a charge of −2 the defect can capture a hole from the valence-band top, which frees 2.12 eV. Its luminescence isn't settled, since its levels aren't, so these numbers are only for information. The atoms then move, by 4.8 amu^½ Å in mass-weighted distance, and give 0.49 eV to phonons, so the emission peaks at 1.63 eV. Of that relaxation, 0.09 eV is the correction for the cell's size, mostly for the ions' polarisation beyond it. The motion and its forces are only those within the cell. By the forces that set off that motion, the phonons' mean energy is 32 meV, and so the Huang–Rhys factor is 16. That makes the band 0.29 eV wide at half its height in the cold, and 0.40 eV at 300 K. The two states' parabolas cross 1.3 eV up, which is the classical barrier to capture without light. Any error in DD-RSH-CAM's gap passes into these energies.", "At a charge of +4 and +3 at least one starting structure didn't settle, or moved atoms too far out for this cell, and is left out.", "These further numbers aren't settled. States at a charge of +4 and +3 aren't counted, since a rearrangement reached the far half of the cell before the hybrid's own relaxation. If they are counted, then by DD-RSH-CAM's own states, at +4, +3, +2, +1, 0, −1 and −2, the uncounted state at a charge of +4 misses being stable by 0.09 eV, and the uncounted state at a charge of +3 misses being stable by 0.05 eV."]}, "run_times": ["HSE06 single point, with a search for lower states, in our DFT code, 2 runs (48 atoms): 701 to 1,859 s each on 8 vCPUs (Intel Xeon).", "HSE06 relaxation, with a search for lower states, in our DFT code, 12 runs (48 atoms): 281 to 1,833 s each on 8 vCPUs (AMD EPYC, Intel Xeon).", "HSE06 band edges of the host in our DFT code, 2 runs (8 atoms): 9 to 14 s each on 16 vCPUs (AMD EPYC).", "HSE06 relaxation of the host's own cell in our DFT code (8 atoms): 12 s on 8 vCPUs (Intel Xeon).", "DD-RSH-CAM single point, with a search for lower states, in our DFT code, 2 runs (48 atoms): 725 to 3,609 s each on 8 vCPUs (Intel Xeon).", "DD-RSH-CAM relaxation, with a search for lower states, in our DFT code, 12 runs (48 atoms): 559 to 3,615 s each on 8 vCPUs (AMD EPYC, Intel Xeon).", "DD-RSH-CAM band edges of the host in our DFT code, 2 runs (8 atoms): 14 to 17 s each on 16 vCPUs (AMD EPYC).", "DD-RSH-CAM relaxation of the host's own cell in our DFT code (8 atoms): 51 s on 8 vCPUs (Intel Xeon)."]}